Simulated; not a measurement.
{"formula": "Bi2ScInO6", "space_group": "R3", "property": "lattice thermal conductivity", "of": {"temperature_K": 600}, "method": {"name": "the phonons' Boltzmann equation with three-phonon, four-phonon and isotope scattering, and wave-like tunnelling between branches, on forces from r²SCAN", "program": "The DFT code, phono3py 4.13 and FourPhonon 1.3, with our own scripts for the force constants", "known_error": "In our tests near 300 K, some in PBEsol, crystals that were too anharmonic for this method or had imaginary modes came out at 0.3 to 4 times the measured value."}, "notes": ["The crystal is taken as perfectly ordered, and any mixing of its elements on one kind of site, as in a solid solution, would usually lower the conductivity, and greatly if their masses differ widely.", "An element's sites are numbered in the order in which the structure lists them.", "Wavevectors q are in the reciprocal axes of the conventional cell.", "The vibrations are calculated without spin–orbit coupling, which can shift them with such heavy atoms.", "The remaining notes are on the crystal's structure and ground state.", "With spin–orbit coupling a gap in r²SCAN is usually too narrow, so it needn't be nearer the real one than the gap without."], "caution": "Some of these results are doubtful; see the notes after them.", "structure": {"cell": {"a": 5.806, "c": 14.532}, "sites": [["Bi", "3a", 0, 0, 0], ["Bi", "3a", 0, 0, 0.4999], ["Sc", "3a", 0, 0, 0.2148], ["In", "3a", 0, 0, 0.7156], ["O", "9b", 0.0962, 0.3575, 0.2755], ["O", "9b", 0.0968, 0.7286, 0.777]], "relaxed_in": "r²SCAN", "starting_structure": "a calculated one from the Alexandria database"}, "values": {"conductivity_W_per_m_K": null}, "ground_state": {"method": "r²SCAN", "program": "dft", "energy_above_hull_meV_per_atom": 31, "magnetic_order": "none"}, "notes_on_the_results": {"notes": ["The conductivity isn't settled, since at 600 K the calculated widths of its phonons are on average 10.1% of their frequencies, and we trust this perturbation theory only up to 8%. The fitted force constants give no imaginary phonon.", "The solution itself came to 1.86 W/(m K), as a mean over directions. That and the figures below may be far off, and count as no values. In our tests, crystals that were too anharmonic mostly came out at 0.4 to 0.9 times their measured conductivities, but CuI at 4 times. The force constants were fitted to the forces in 142 randomly displaced supercells, with Born charges found by perturbation theory with r²SCAN.", "By direction, the solution came to 1.89 W/(m K) in the plane of a and b, and 1.80 along c.", "The heat capacity is 2.78 MJ/(m³ K). In displacements as large as classical thermal motion's, the cubic forces are 23% of the harmonic ones. The strongest bonds set that figure, which says little of a loosely held atom. Over all the modes, most of which carry little heat, the phonons' widths are on average 10.1% of their frequencies. Four-phonon collisions make 22% of the scattering of those that carry the heat.", "Half of the heat is carried by phonons below 41 cm⁻¹, and nine tenths below 151, in a spectrum that reaches 643. Half is carried by free paths of over 19 nm, in modes that hold 0.41% of the heat capacity. Half is carried by phonons that are faster than 2.2 km/s, and half by those that live longer than 6.7 ps. These medians follow whichever modes still carry the heat, so more scattering can raise them.", "By frequency, in steps of 25 cm⁻¹ from zero, the shares of the heat are 10, 57, 15, 6, 1, 1, 2, 1, 1 and 1%, with 5% above 250. By branch, counted from the lowest at each wavevector, the first 6 carry 21, 34, 27, 1, 2 and 4%, and the other 24 together 11%.", "These are the 8 modes with the largest shares of the heat on this mesh of 729 wavevectors, each with its number of equivalent wavevectors, its frequency, speed and lifetime, and their joint share: branch 3 at q = (1/9, 0, 0), ×6, 35 cm⁻¹, 4.7 km/s, 9.8 ps, 7.5%; branch 3 at q = (0, 0, 1/3), ×2, 32 cm⁻¹, 3.9 km/s, 26 ps, 5.5%; branch 2 at q = (0, 1/9, 1/3), ×6, 27 cm⁻¹, 2.5 km/s, 26 ps, 5.1%; branch 2 at q = (1/9, 0, 1/3), ×6, 27 cm⁻¹, 2.4 km/s, 25 ps, 4.8%; branch 2 at q = (1/9, 0, 0), ×6, 19 cm⁻¹, 2.4 km/s, 22 ps, 4.3%; branch 3 at q = (1/9, 0, 1/3), ×6, 48 cm⁻¹, 4.1 km/s, 6.7 ps, 3.7%; branch 1 at q = (1/9, 0, 0), ×6, 17 cm⁻¹, 2.3 km/s, 19 ps, 3.6%; branch 3 at q = (0, 1/9, 1/3), ×6, 48 cm⁻¹, 4.2 km/s, 6.4 ps, 3.6%. The modes nearest Γ also stand for the longer waves that the mesh misses, so their shares, and those of the lowest frequencies, depend on the mesh. The four-phonon rates are sampled at random, so the lifetime and share of a mode that is scattered mostly that way can be far off.", "It would be 18% higher without four-phonon scattering, the same with one isotope of each element, and the same by relaxation times, which treat every collision as resisting the flow. Tunnelling between modes gives 37% of it, or 0.68 W/(m K), which is left out of the shares of the heat above. Our own correction for the longest sound waves, which phono3py's mesh samples poorly, gives 11% of the conductivity. In grains of 100 nm, whose walls scatter every phonon, it is 1.60 W/(m K), or 86% as much. That includes 0.68 W/(m K) of tunnelling, which was calculated again with the walls' scattering added to the modes' widths. Of the heat in those grains, tunnelling aside, half is carried below 48 cm⁻¹ and nine tenths below 176, and the lowest three branches carry 77%. With tunnelling, the conductivity within such a grain is 1.66 W/(m K) along a, 1.66 along b and 1.50 along c. Tunnelling isn't calculated again for the mean values without four-phonon scattering and with one isotope of each element, but is held at 0.68 W/(m K).", "By the fitted force constants, the lowest optical mode at Γ is 78 cm⁻¹, moving the atoms mostly perpendicular to c, with 86% of its kinetic energy on Bi (47% on Bi2 and 39% on Bi1); and the lowest mode of the waves that double the cell, at q = (1/2, 0, 1/2), is 53 cm⁻¹, with 71% of its kinetic energy on Bi (52% on Bi1 and 18% on Bi2), 15% on O (11% on O2) and 11% on In. A mode can be low because its atoms are heavy, so these shares needn't show which atom is held most loosely.", "At 600 K its phonons are strongly damped. Heat then also shifts their frequencies, which is left out, and can change the value by a third or more.", "A separate calculation of its harmonic spectrum, by frozen waves, found no imaginary mode at its own wavevectors.", "The remaining notes are on the crystal's structure and ground state.", "Without spin–orbit coupling, a wide gap in r²SCAN of an oxide of Bi is typically within about 10% of the measured edge of absorption."]}, "run_times": {"this_property": ["Drawing of randomly displaced supercells: 1 s on 4 vCPUs (AMD EPYC).", "r²SCAN single point, 100 runs: from 11 s (30 atoms, 9 k-points) to 27 s (50 atoms, 6 k-points) on 4 vCPUs (AMD EPYC), summing to 32 min.", "r²SCAN single point, 46 runs (50 atoms): from 6 s (2×2×2 k-mesh) to 18 s (9 k-points) on 16 vCPUs (AMD EPYC), summing to 7.6 min.", "r²SCAN DFPT permittivity and Born charges with their ground state (10 atoms, 4×4×4 k-mesh, further k-points of its own for the field's response): 11 s on 16 vCPUs (AMD EPYC).", "phono3py and FourPhonon, phonon Boltzmann transport with three-phonon scattering and randomly sampled four-phonon processes, after a fit of force constants to given forces (10 atoms, 729 three-phonon q-points): 3.3 min on 16 vCPUs (AMD EPYC).", "Together these used 5.1 vCPU-hours."]}}